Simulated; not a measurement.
{"formula": "Sr2YMn2AlO7", "space_group": "Ima2", "property": "Bader charges", "method": {"name": "r²SCAN+U (U = 1.7 eV on Mn), with Bader's analysis of the density", "program": "our DFT code", "known_error": "In our tests on over 100 crystals, our DFT code's and VASP's mean charges of an element differed by 0.01 e in the median, and by about 0.3 e at most, in perchlorates, where our DFT code's match a calculation with all the electrons."}, "notes": ["Sites are numbered by element in the order of the structure's list, and are given only where an element's atoms differ by 0.05 e or more.", "A Bader charge is not an oxidation state: in a salt it's usually smaller, and in an alloy it also counts how the atoms share the space.", "Our own script averages the atoms' charges, and gives any maximum of the density on a bond between two like atoms of a non-metal or metalloid to those atoms.", "The remaining notes are on the crystal's structure and ground state.", "In our tests on oxides of divalent Mn or Ni, the gap in r²SCAN with a U was mostly too narrow, by up to 1.8 eV.", "r²SCAN+U can choose the wrong magnetic order, or give one to a crystal that really has none."], "values": {"mean_charges_e": {"Sr": 1.59, "Y": 2.19, "Mn": 1.43, "Al": 2.55, "O": -1.54}, "charges_of_unlike_sites_e": {"O1": -1.7, "O2": -1.46, "O3": -1.46, "O4": -1.62}, "mean_basin_volumes_Å3": {"Sr": 17.1, "Y": 12.8, "Mn": 10.7, "Al": 3.6, "O": 15.3}}, "structure": {"cell": {"a": 21.863, "b": 5.818, "c": 5.625}, "sites": [["Sr", "8c", 0.1553, 0.0245, 0], ["Y", "4a", 0, 0, -0.0101], ["Mn", "8c", 0.0827, 0.502, 0.002], ["Al", "4b", 0.25, 0.5773, 0.9764], ["O", "4b", 0.25, 0.6821, 0.6758], ["O", "8c", 0.0634, 0.2081, 0.2146], ["O", "8c", 0.0729, 0.7006, 0.3021], ["O", "8c", 0.1805, 0.064, 0.5177]], "relaxed_in": "r²SCAN+U (U = 1.7 eV on Mn)", "starting_structure": "a calculated one from the Materials Project"}, "ground_state": {"method": "r²SCAN+U", "program": "our DFT code", "energy_above_hull_meV_per_atom": 49, "magnetic_order": "antiferromagnetic"}, "run_times": {"this_property": ["Our DFT code, r²SCAN+U single point with Bader charges (52 atoms, 60 k-points, spin-polarised): 2.9 min on 16 vCPUs (AMD EPYC)."]}}